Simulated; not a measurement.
{"formula": "SrCu2O2", "space_group": "I4_1/amd", "property": "doping limits", "method": {"name": "r²SCAN supercells of the charged native defects, at one k-point, corrected for their size, and set against HSE06's band edges", "program": "VASP 6.6.1, with our DFT code for the band edges and the permittivity, and pydefect 0.10.1 for the correction", "known_error": "Where two crystals' limits differed by 0.75 eV or more, the one with the lower value had reached the higher measured carrier density in 26 of 26 p-type pairs, mostly against three oxides, and 36 of 47 n-type ones, and in wide gaps the limits can be too hopeful by 0.7 eV or more."}, "notes": ["The limits are from vacancies of Sr, Cu and O; interstitial Sr, Cu and O; the antisites O on Sr, O on Cu, Sr on O, Sr on Cu, Cu on O and Cu on Sr. Net charges are in brackets, with any spin. With its electrons paired, each is taken at its usual charges, or, if it has none, at growing charges of both signs, up to one that is too great for it, and beyond 4 only as far as its ions' full charges lead. Unpaired electrons are tried where one of those states has a level for them. A listed state needn't be the defect's stable one anywhere in the gap, and at a high charge may include carriers that the host traps beside it. The supercell has 50 atoms, and its images lie 9.8 Å apart. There, at one mean-value k-point, away from Γ, VASP relaxed 57 defect structures with PBEsol, and then, with r²SCAN, each defect's best at each charge that it held. A relaxation stops, often at its first step in the second functional, once it is predicted to gain under 4 meV more in the first or 8 meV in the second, and that gain is counted. One that runs out of steps may have up to 50 meV left. The size correction (after Kumagai and Oba) uses a static permittivity of 8.8 to 15.9 by axis.", "A limit is the Fermi level at which the first of these native defects costs nothing, and says nothing of whether a dopant dissolves or is shallow.", "The remaining notes are on the crystal's structure and ground state.", "r²SCAN binds monovalent Cu in oxides too weakly against divalent Cu and the metal, by about 0.1 eV for each Cu atom in our test against measurement. So it makes Cu₂O unstable against CuO and Cu, though the real one is stable.", "r²SCAN puts Cu's and Ag's filled d levels too high, so such a compound's gap is typically 0.8 to 1.5 eV too narrow, and can close."], "caution": "Some of these results are doubtful; see the notes after them.", "structure": {"origin_choice": 2, "cell": {"a": 5.459, "c": 9.795}, "sites": [["Sr", "4a", 0, 0.75, 0.125], ["Cu", "8d", 0, 0, 0.5], ["O", "8e", 0, 0.25, 0.1251]], "relaxed_in": "r²SCAN", "starting_structure": "a calculated one from the Materials Project"}, "values": {"host_band_gap_eV": 3.19, "p_type_limit_above_valence_band_eV": 0.0, "n_type_limit_below_conduction_band_eV": 1.71, "growth_for_these_limits": "the best for each doping"}, "ground_state": {"method": "r²SCAN", "program": "our DFT code", "energy_above_hull_meV_per_atom": 29, "magnetic_order": "none"}, "notes_on_the_results": {"notes": ["Aligned by the mean electrostatic potential, HSE06's valence-band top lies 0.92 eV below r²SCAN's, and its conduction-band bottom 0.12 eV above r²SCAN's, whose gap is 2.15 eV with the supercell's settings. HSE06 can make a gap this wide too narrow, and both limits too hopeful. In our tests the limits were up to 0.7 eV too hopeful in main-group oxides and nitrides, and the gaps fell shortest in salts, while those of titanates and a tantalate were about right. The chemical potentials are bounded by the crystal's competing phases, calculated in our DFT code with r²SCAN at 0 K, and by O₂ at 1000 K and 1 bar, with free energies from CODATA and the NIST-JANAF tables. Any lower form of its own formula is ignored. These energies put the crystal 29 meV per atom above its competing phases of other formulas, which is within the functional's error, so it is taken as level with them, which narrows the chemical potentials' range or fixes them.", "p-type limit: 0.00 eV, counted from the valence-band top into the gap. With the Fermi level there, interstitial Sr (2+) costs nothing. By HSE06's edges that is too near the edge to tell whether p-type doping is hindered. This is with chemical potentials, counted from the elements at 0 K, of −4.68 eV for Sr, 0.00 eV for Cu and −1.54 eV for O, in equilibrium with elemental Cu, solid SrCuO₂ from the Materials Project and solid CuO from the Materials Project.", "In that growth, with the Fermi level at the valence-band top, the formation energies, in the order in which the donors would pin it, are −0.01 eV for interstitial Sr (2+), 0.12 eV for interstitial Sr (3+, spin 1/2), 0.65 eV for interstitial Cu (2+, spin 1/2), 0.41 eV for interstitial Cu (+), 1.16 eV for the O vacancy (2+), 3.02 eV for Cu on O (3+), 4.04 eV for Sr on O (4+, spin 1), 5.11 eV for Sr on O (5+, spin 1/2), 3.45 eV for Sr on O (3+, spin 1/2), 2.54 eV for Cu on O (2+, spin 1/2), 1.33 eV for Sr on Cu (+), 3.11 eV for Sr on O (2+), 1.70 eV for the O vacancy (+, spin 1/2), 2.14 eV for Cu on O (+), 2.50 eV for interstitial Sr (+, spin 1/2) and 5.36 eV for Sr on O (+, spin 1/2). Where a defect costs more at a greater charge, by these energies it never takes that charge with the Fermi level in the gap. Interstitial Sr (2+) has 6 O at 2.46 to 2.54 Å and 4 Cu at 2.80 Å, and 4 Cu atoms have moved 1.0 Å away from it.", "n-type limit: 1.71 eV, counted from the conduction-band bottom into the gap. With the Fermi level there, the Sr vacancy (2−) costs nothing. This is with chemical potentials, counted from the elements at 0 K, of −4.52 eV for Sr, 0.00 eV for Cu and −1.62 eV for O, in equilibrium with elemental Cu, solid SrCuO₂ from the Materials Project and solid Sr₂CuO₃ from the Materials Project.", "In that growth, with the Fermi level at the conduction-band bottom, the formation energies, in the order in which the acceptors would pin it, are −3.42 eV for the Sr vacancy (2−), −1.18 eV for the Cu vacancy (−), −0.96 eV for Cu on Sr (−), −2.07 eV for O on Sr (3−, spin 1/2), −1.98 eV for O on Cu (3−), −1.28 eV for O on Cu (2−, spin 1/2), −1.21 eV for Cu on Sr (2−, spin 1/2), −0.92 eV for interstitial O (2−), −0.34 eV for interstitial O (−, spin 1/2), −0.68 eV for O on Sr (2−), 0.36 eV for O on Cu (−), 3.80 eV for Cu on O (4−, spin 1/2), 3.23 eV for Cu on O (3−), 3.90 eV for Cu on O (2−, spin 1/2) and 3.73 eV for Cu on O (−). Where a defect costs more at a greater charge, by these energies it never takes that charge with the Fermi level in the gap. For a lower form of O on Sr (2−), O on Sr (4−), Sr on O (2−) and Sr on O (4−) there is only a rough estimate from PBEsol, by which each would pin the Fermi level later. Around the Sr vacancy (2−), its 6 nearest O (at first 2.45 to 2.73 Å away) move about 0.35 Å outwards.", "O on Sr (2+), O on Sr (+), O on Cu (+) and O on Sr (−) are left out, since each doesn't hold that charge here, and takes electrons from the valence band or from distant atoms. Whether a defect holds a charge was tested only in PBEsol or r²SCAN, so a state that is left out might be held with the Fermi level between r²SCAN's band edge and HSE06's. The p-type limit lies beyond r²SCAN's own band edge, so such a state could pin the Fermi level sooner. A hole or an electron in a wide orbital that is made of a band's own states is taken to move with that band's edge from r²SCAN to HSE06. The formation energies above include that change, which is 0.92 eV for interstitial Sr (3+, spin 1/2), 0.92 eV for interstitial Cu (2+, spin 1/2), 1.84 eV for Sr on O (4+, spin 1), 0.92 eV for Sr on O (3+, spin 1/2), 2.76 eV for Sr on O (5+, spin 1/2), 1.84 eV for Cu on O (3+) and 0.92 eV for Cu on O (2+, spin 1/2)."]}, "run_times": {"this_property": ["Our DFT code, r²SCAN single point (10 atoms, 75 k-points): 5 s on 4 vCPUs (Intel Xeon Platinum 8488C).", "Our DFT code, HSE06 single point (10 atoms, 75 k-points): 12 s on 16 vCPUs (AMD EPYC).", "Our DFT code, r²SCAN single point with band energies (10 atoms, 147 k-points, bands at 4 k-points): 7 s on 4 vCPUs (AMD EPYC).", "Our DFT code, r²SCAN DFPT Γ-point phonons, permittivity and Born charges with their ground state (10 atoms, 5×5×5 k-mesh, further k-points of its own for the field's response): 24 s on 16 vCPUs (AMD EPYC).", "pydefect, finite-size charge corrections, 89 runs: 2 to 3 s each on 4 vCPUs, summing to 3.3 min.", "Its runs, timed or not, include those on the perfect crystal, and any on an element, but not those behind its hull of competing phases."]}}